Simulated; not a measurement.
{"formula": "Mg2NbRh3", "space_group": "P4/mmm", "property": "plasma frequency and Fermi velocity", "method": {"name": "r²SCAN", "program": "The DFT code and BoltzTraP2 26.3.1", "known_error": "In our tests on 28 metals, its plasma frequencies missed the measured ones by 13% in the median and were mostly too high, most of all in the magnets Fe and FeSn, at 1.7 and 2.6 times the measured."}, "notes": ["BoltzTraP2 interpolated the bands from 1320 irreducible k-points. The sums over the Fermi surface are at 300 K, without spin–orbit coupling. The plasma frequency is Drude's, unscreened. All electrons are taken to have one mean free path λ, which isn't calculated. Correlations that make electrons heavier are left out."], "values": {"plasma_frequency_eV": 2.89, "rms_fermi_velocity_1e5_m_per_s": 3.94, "resistivity_times_mean_free_path_1e-16_ohm_m2": 25.5, "lowest_plasma_frequency_eV": 2.87, "highest_plasma_frequency_eV": 2.92, "resistivity_times_mean_free_path_along_best_axis_1e-16_ohm_m2": 24.9, "resistivity_times_mean_free_path_along_worst_axis_1e-16_ohm_m2": 26.8}, "structure": {"cell": {"a": 3.165, "c": 9.198}, "sites": [["Mg", "2g", 0, 0, 0.3427], ["Nb", "1a", 0, 0, 0], ["Rh", "1d", 0.5, 0.5, 0.5], ["Rh", "2h", 0.5, 0.5, 0.1591]], "relaxed_in": "r²SCAN", "starting_structure": "a calculated one from the Alexandria database"}, "ground_state": {"method": "r²SCAN", "program": "dft", "energy_above_hull_meV_per_atom": 48, "magnetic_order": "none"}, "notes_on_the_results": {"notes": ["The plasma frequency is 2.87 eV in the ab plane and 2.92 along c, with a root mean square of 2.89. On their own k-mesh, these sums have 0.32 states per eV and atom at the Fermi level.", "The resistivity times λ is 24.9 × 10⁻¹⁶ Ω m² in the ab plane and 26.8 along c, with a harmonic mean of 25.5.", "The remaining notes are on the crystal's structure and ground state.", "The crystal lies 48 meV per atom above another structure of this formula, one built by analogy with a form of Mg₂Rh₃Bi, in space group P-3m1."]}, "run_times": {"this_property": ["r²SCAN single point with band energies, 5 runs (6 atoms, 486 k-points): from 8 s (bands at 90 k-points) to 22 s (bands at 320 k-points) on 4 vCPUs (Intel Xeon), summing to 75 s.", "r²SCAN single point with band energies, 2 runs (6 atoms, 486 k-points): 7 s (bands at 528 k-points) and 13 s (bands at 1,320 k-points) on 16 vCPUs (AMD EPYC).", "BoltzTraP2, band interpolation and Boltzmann transport, 4 runs (6 atoms): from 5 s (6 bands, 90 irreducible k-points) to 17 s (7 bands, 1,320 irreducible k-points) on 4 vCPUs (AMD EPYC), summing to 35 s.", "Together these used 13 vCPU-minutes."]}}